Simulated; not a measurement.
{"formula": "ZnInGaO4", "space_group": "R3m", "property": "point defect", "of": {"defect": "P on O's site", "site": ["O", "3a", 0, 0, 0.0977]}, "method": {"name": "HSE06 supercell at one k-point, with the atoms relaxed from where r²SCAN left them after a search in PBEsol, and corrected for its size, with r²SCAN's changes of energy in a larger supercell of 175 atoms", "program": "VASP 6.6.1, with our DFT code for the band gap and the permittivities, and pydefect 0.10.1 for the correction", "known_error": "This sort of defect wasn't checked systematically, but donors' levels deeper than 0.1 eV were 0.3 eV from measured ones on average, and anion vacancies' 0.5 eV; those tests had no larger supercell and no relaxation in the hybrid. This method failed a later check on impurities of many sorts, though it would have passed without the cases in Ge. It missed 11 of 52 measured levels, and we allowed at most a fifth. With each missed one put at a band edge, it was off by 17% of the gap on average, and a guess of mid-gap by 24%. That leaves out 54 more, which it hadn't settled or hadn't been run for. Of the 33 in hosts other than Ge it missed 2, and was off by 9%, against that guess's 24%."}, "notes": ["The remaining notes are on the crystal's structure and ground state.", "The gap of an oxide of Zn, Cd, In or tetravalent Sn in r²SCAN is often half the real one."], "caution": "Some of these results are doubtful; see the notes after them.", "values": {"host_band_gap_eV": 3.03, "stable_charges": [3, 1, -1], "further_charges_may_be_stable": true, "transition_levels": [{"charges": "+3/+1", "above_valence_band_eV": 1.96, "below_conduction_band_eV": 1.07}, {"charges": "+1/-1", "above_valence_band_eV": 2.99, "below_conduction_band_eV": 0.04}]}, "structure": {"cell": {"a": 3.311, "c": 25.764}, "sites": [["Zn", "3a", 0, 0, 0], ["In", "3a", 0, 0, 0.2157], ["Ga", "3a", 0, 0, 0.4316], ["O", "3a", 0, 0, 0.0977], ["O", "3a", 0, 0, 0.3553], ["O", "3a", 0, 0, 0.5074], ["O", "3a", 0, 0, 0.9235]], "relaxed_in": "r²SCAN", "starting_structure": "a calculated one from the Materials Project"}, "ground_state": {"method": "r²SCAN", "program": "our DFT code", "energy_above_hull_meV_per_atom": 22, "magnetic_order": "none"}, "notes_on_the_results": {"notes": ["Charges from +3 to −1 were calculated, in a supercell of 63 atoms whose images lie 9.9 Å apart. There, at one mean-value k-point, away from Γ, VASP relaxed 74 defect structures with PBEsol, and then, with r²SCAN, the best at each charge that the defect held. A relaxation stops, often at its first step in the second functional, once it is predicted to gain under 4 meV more in the first or 8 meV in the second, and that gain is counted. One that runs out of steps may have up to 50 meV left. The size correction (after Kumagai and Oba) uses a static permittivity of 9.4 to 13.0 by axis. Each of three sites of O had its own search through the charges. The numbers here are for the site O1, on which the defect costs least in r²SCAN, to within 0.05 eV, at a charge of +1. Of the four sites that O has, only three were calculated.", "VASP then relaxed the perfect cell and five of the defect's structures in HSE06, on the same lattice. The perfect cell's atoms moved by up to 0.02 Å, which gained 0.02 eV, and the defect's structures were given the same moves beforehand. The valence-band top is the perfect cell's highest level, moved by r²SCAN's step from its k-point to the true top. The gap of 3.03 eV is HSE06's by our DFT code on r²SCAN's structure, plus the 0.02 eV by which relaxing widened it at the cell's k-point.", "With r²SCAN, VASP also relaxed the states that are stable or nearly so in a larger supercell, of 175 atoms whose images lie 12.8 Å apart, and corrected them likewise. That changed their energies by −0.04 eV at +3, −0.09 eV at +2, −0.02 eV at +1, −0.19 eV at 0 and −0.17 eV at −1. HSE06 wasn't run in that cell, and its energies at those charges are given the same changes.", "As the Fermi level rises through the gap, the defect's charge goes from +3 to +1, then −1. (+3/+1) lies 1.96 eV above the valence-band top and 1.07 eV below the conduction-band bottom. It takes more than one electron at once (negative U), and there the charge +2 lies 1.01 eV higher. (+1/−1) lies 2.99 eV above the valence-band top and 0.04 eV below the conduction-band bottom. It takes more than one electron at once, but there the charge 0 lies 0.01 eV higher by a hydrogen-like estimate, so near that a negative U isn't shown.", "Counting from the valence-band top, the study from r²SCAN's energies, in HSE06's gap of 3.01 eV on r²SCAN's structure, has (+3/+1) at 1.82 eV; (+1/−1) at 2.96 eV.", "At a charge of −1, it has 3 Ga at 2.17 Å and 1 In at 2.48 Å, where O had 3 Ga at 1.91 Å, and lies 0.4 Å off the site. At a charge of +1, it has 1 O at 1.65 Å, where O had 3 Ga at 1.91 Å (of which 3 Ga are now 2.16 to 2.27 Å away), and lies 0.7 Å off the site, and one Ga atom has moved 0.8 Å away from the defect's site. At a charge of +3, it has 3 O at 1.59 to 1.66 Å, where O had 3 Ga at 1.91 Å (of which 3 Ga are now 2.34 to 2.85 Å away), and lies 1.3 Å off the site, and one In atom has moved 1.1 Å away from the defect's site.", "The defect's own relaxation in HSE06 gained 0.06 eV at +3, 0.06 eV at +2, 0.03 eV at +1, 0.03 eV at 0 and 0.04 eV at −1.", "The levels on the other sites are only for information, and are from r²SCAN's energies in the first supercell, counted from HSE06's valence-band top. On O2 it costs 0.28 eV less in mid-gap, and has (+3/0) at 2.13 eV; (0/−1) at 2.47 eV. On O4 it costs 0.19 eV less in mid-gap, and has (+3/+1) at 2.14 eV; (+1/−1) at 2.22 eV.", "No charge more positive than +3 was calculated, though it may reach one, so a level may be missing. Only the nearest neighbours are listed, so longer bonds may be left out. An element's sites are numbered in the order in which the structure lists them.", "The level (+1/−1) lies so near the conduction-band bottom that the charge −1 may not be stable. HSE06 often makes so wide a gap too narrow, by a few tenths of an eV or, in the widest, by over 2 eV, so levels may lie further from one edge or both than is given, and one just inside the true gap may be missed.", "The functionals r²SCAN, HSE06 and DD-RSH-CAM agree that this defect can turn positive (a donor level) or negative (an acceptor level), and that it is stable at a charge of +3, +1 and −1. A level counts here however deep it is, and needn't dope the crystal. Further charges may be stable in each. Of the levels that can be compared, (+3/+1) differs most: r²SCAN, HSE06 and DD-RSH-CAM put it 60%, 65% and 70% of the way up their gaps, and differ by 10% of the gap. These results aren't independent: each hybrid starts from r²SCAN's structures and spins and tries no other charge, and r²SCAN takes HSE06's band edges."]}, "run_times": {"this_property": ["Our DFT code, r²SCAN single point (7 atoms, 121 k-points): 4 s on 4 vCPUs (AMD EPYC).", "Our DFT code, HSE06 single point with band energies (7 atoms, 121 k-points, bands at 3 k-points): 31 s on 16 vCPUs (AMD EPYC).", "Our DFT code, r²SCAN single point with band energies (7 atoms, 432 k-points, bands at 4 k-points): 5 s on 4 vCPUs (AMD EPYC).", "Our DFT code, r²SCAN DFPT Γ-point phonons, permittivity and Born charges with their ground state (7 atoms, 256 k-points, further k-points of its own for the field's response): 15 s on 16 vCPUs (AMD EPYC).", "pydefect, finite-size charge corrections, 89 runs: 1 to 3 s each on 4 vCPUs, summing to 3.0 min.", "Its runs, timed or not, include those on the perfect crystal, and the semilocal search for the defect's structures."]}}